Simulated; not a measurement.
{"formula": "NpFeC2", "space_group": "Amm2", "property": "Mössbauer parameters", "of": {"nucleus": "57Fe"}, "method": {"name": "r²SCAN", "program": "dft"}, "notes": ["The parameters are for atoms at rest. Velocities are for the γ ray of 14.41 keV. The splitting has the sign of eQVzz, for the excited level's tabulated quadrupole moment Q of +160 mb (Stone, IAEA, INDC(NDS)-0833, 2021).", "The isomer shift is against α-iron, at room temperature, from the density at the nucleus by a straight line that is fitted to the measured shifts of 37 sites. A negative field opposes the moment. The field's orbital and dipolar parts are left out. It isn't given as a value for a metal that is under two thirds Fe or has a platinum metal, since in our tests it was 8 to 20 T too small in FeNi, FePt and FeRh, so a small one can even have the wrong sign.", "Spin–orbit coupling is left out, which can move the gradients at and beside Np. In our tests it moved some heavy elements' by next to nothing, and Bi's in Bi₂Se₃ by over half.", "The gradients are those of the magnetic state, whose order, uneven filling of the orbitals or slight distortion can give a site a gradient or an asymmetry that the structure's symmetry forbids.", "The remaining notes are on the crystal's structure and ground state.", "r²SCAN puts the magnetic metals Cr, Fe and Co too low in energy beside many of their compounds, so one that has been made can seem unstable, most of all where that element is among its competing phases.", "A partly filled 5f shell has several states in r²SCAN, and a calculation can end in one that is up to 0.1 eV per atom above the lowest, with another gap and another ranking of the magnetic orders. In our tests, r²SCAN's volumes for metals with moments on uranium, plutonium or americium ran from 6% too small to 15% too large.", "The ground state's moments on neptunium are the spins alone, without the orbital moments that spin–orbit coupling brings. The real moments on neptunium, and their order, may be quite different, and in many such metals they vanish.", "DFT can miss strong correlation in the 5f bands of neptunium, so the real states at the Fermi level may be quite different.", "r²SCAN can give a metal moments that are too large, or that the real one lacks, and can choose the wrong order."], "caution": "The crystal's structure or ground state is in some doubt; see the notes after the results.", "structure": {"cell": {"a": 3.702, "b": 4.571, "c": 5.951}, "sites": [["Np", "2a", 0, 0, 0], ["Fe", "2b", 0.5, 0, 0.4036], ["C", "4e", 0.5, 0.1557, 0.7125]], "relaxed_in": "r²SCAN", "starting_structure": "a calculated one, made by putting other elements into a structure from the Materials Project or the Crystallography Open Database and relaxing it with the learned potential PET-OMat"}, "values": {"sites": {"Fe": {"isomer_shift_mm_per_s": -0.03, "quadrupole_splitting_mm_per_s": 1.57, "Vzz_1e21_V_per_m2": 8.74, "asymmetry": 0.69, "Vzz_axis": "along a", "contact_hyperfine_field_T": null, "spin_moment_in_atomic_sphere_μB": 1.62}}}, "ground_state": {"method": "r²SCAN", "program": "dft", "energy_above_hull_meV_per_atom": 38, "magnetic_order": "antiferromagnetic", "kind_of_order_is_decided_in_this_method": false}, "notes_on_the_results": {"notes": ["At Fe the calculation gives a contact hyperfine field of −0.3 T.", "By Löwdin's projections, Fe's d orbitals hold 6.69 electrons, and dxy + dx²−y² − (dxz + dyz)/2 − dz² is −0.18, with z along the axis of Vzz. These counts move charge from anions to cations, so they compare only between sites with like neighbours, and to about 0.03 electron. A positive imbalance makes Vzz more positive, but uneven p orbitals, which aren't counted, often outweigh it.", "The remaining notes are on the crystal's structure and ground state.", "The magnetic order is undecided, since the lowest states are too close to rank with confidence.", "In its magnetic order, a distortion strains the crystal by up to 0.7% and shifts atoms by up to 0.03 Å, which is averaged out in the structure that is given."]}, "run_times": {"this_property": ["r²SCAN single point with electric field gradients, 2 runs (8 atoms, spin-polarised): 3.8 min (1,836 k-points) and 5.7 min (3,888 k-points) on 16 vCPUs (Intel Xeon).", "r²SCAN single point (8 atoms, 910 k-points, spin-polarised): 1.8 min on 16 vCPUs (Intel Xeon).", "Together these used 3.0 vCPU-hours."]}}